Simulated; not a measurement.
{"formula": "Ca5AgZn4", "space_group": "P4/mmm", "property": "orbital make-up of the electronic states", "method": {"name": "r²SCAN, with Löwdin's projections of the states", "program": "our DFT code", "known_error": "In our tests on 61 crystals, our DFT code and VASP agreed within 0.05 eV on a centre and 1 point on a share nine times in ten, but another choice of orbitals often changes a share by 10 to 60% of itself, and typically moves a centre by 0.1 eV, or by 0.3 for an early metal's d and 0.7 for a metal's p."}, "notes": ["Our DFT code projects the states on free atoms' orbitals, made orthogonal by Löwdin's method, and our own script averages over energy, so counts and shares are approximate.", "A shell's centre is the mean energy of the middle 80% of its filled states, over all its element's atoms, and its marks are the means around their 10% and 90% points. Its count includes its share of the bonds, so a formally empty shell has one too.", "In our tests against measurement (in arXiv:1505.05245 and arXiv:2007.11150), r²SCAN put the d states of Zn and Cd 1.6 to 3.2 eV too high.", "Energies are from the Fermi level, and states are counted down to −12 eV, or −17 for Zn 3d. A shell may have gaps between its marks, so its centre is a mean and needn't be a level. Weight in a distant band can pull a mark far out, and the centre too.", "Densities of states are of both spins, and are converged to about 5%, except beside narrow peaks and in dips. Those at the Fermi level are averaged over about 0.1 eV, so beside a steep edge they take in its tail.", "The empty d shell of Ca is projected on for the shares, and not for the counts.", "The d shell of Ca is wide enough to take in part of the neighbours' states, so its weight at the Fermi level can be too high."], "caution": "Some of these results are doubtful; see the notes after them.", "values": {"filled_shells": {"Ag 4d": {"electrons_per_atom": 9.9, "centre_eV": -5.04, "lower_mark_eV": -5.3, "upper_mark_eV": -4.7}, "Zn 3d": {"electrons_per_atom": 10.0, "centre_eV": -7.16, "lower_mark_eV": -7.2, "upper_mark_eV": -7.1}}, "states_at_the_fermi_level_per_eV_per_atom": 0.64, "mean_states_per_eV_per_atom_in_ranges_from_the_fermi_level": {"−1.5 to 0 eV": 0.52, "−0.3 to 0 eV": 0.66, "0 to 0.3 eV": 0.62, "0 to 1.5 eV": 0.52}, "shares_at_the_fermi_level_percent": {"Ca 3d": 51, "the rest": 48}, "states_at_the_fermi_level_per_eV_per_atom_of_its_element": {"Ca 3d": 0.65, "Ag 4d": 0.027, "Zn 3d": 0.005}}, "structure": {"cell": {"a": 3.658, "c": 18.327}, "sites": [["Ca", "1a", 0, 0, 0], ["Ca", "2g", 0, 0, 0.1987], ["Ca", "2g", 0, 0, 0.3975], ["Ag", "1d", 0.5, 0.5, 0.5], ["Zn", "2h", 0.5, 0.5, 0.0995], ["Zn", "2h", 0.5, 0.5, 0.2975]], "relaxed_in": "r²SCAN", "starting_structure": "a calculated one from the Alexandria database"}, "ground_state": {"method": "r²SCAN", "program": "our DFT code", "energy_above_hull_meV_per_atom": 30, "magnetic_order": "none"}, "notes_on_the_results": {"notes": ["Within 1.5 eV of the Fermi level the density of states, per eV and atom and averaged over about 0.1 eV, is highest (0.81) at −0.35 eV. Within 1.5 eV of the Fermi level it is lowest (0.25) at the lower end of that range.", "The rest of the states lies in shells that aren't named, such as most elements' outer s, or in no orbital, as between the atoms. At the Fermi level it is so large that the named shells are a poor description. Most metals' empty p shells aren't projected on, so their neighbours' counts and shares take in part of that weight."]}, "run_times": {"this_property": ["Our DFT code, r²SCAN single point with density of states, 2 runs (10 atoms, 300 k-points, 1,296-point k-mesh for the density of states): 21 s each on 16 vCPUs (AMD EPYC).", "Of these, the runs added for the analysis of the shells (methods run: r²SCAN) used 5.6 vCPU-minutes.", "Of these, the runs added for the analysis of the Fermi level (methods run: r²SCAN) used 5.6 vCPU-minutes.", "A calculation may also rest on runs that weren't added for it."]}}